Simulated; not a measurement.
{"formula": "Ba2CoCuN", "space_group": "P4/mmm", "property": "magnetic moments under pressure", "method": {"name": "r²SCAN, from cells of slightly less and more volume with the shape and atoms relaxed, at 0 K", "program": "dft", "known_error": "In our tests of r²SCAN on three strongly magnetic metals, the net moment's fall with pressure was within 12% of the measured one in two of them, but three times too small in YFe₂, and in 29 crystals whose d ln m/d ln V was 1 or more, another meta-GGA found no magnetic order in half, and typically differed by a factor of two in the rest."}, "notes": ["The remaining notes are on the crystal's structure and ground state.", "r²SCAN can give a metal moments that are too large, or that the real one lacks, and can choose the wrong order.", "r²SCAN puts the magnetic metals Cr, Fe and Co too low in energy beside many of their compounds, so this crystal's energy above the hull may be too high."], "structure": {"cell": {"a": 5.723, "c": 3.559}, "sites": [["Ba", "2e", 0, 0.5, 0.5], ["Co", "1a", 0, 0, 0], ["Cu", "1c", 0.5, 0.5, 0], ["N", "1b", 0, 0, 0.5]], "relaxed_in": "r²SCAN", "starting_structure": "a calculated one from the Alexandria database"}, "values": {"log_moment_slope_with_log_volume": 1.16, "hydrostatic_bulk_modulus_GPa": 53.4}, "ground_state": {"method": "r²SCAN", "program": "dft", "energy_above_hull_meV_per_atom": 83, "magnetic_order": "antiferromagnetic"}, "notes_on_the_results": {"notes": ["With 2% less and more volume (steps of 0.02 in ln V), and the shape and atoms relaxed, in the same magnetic order, the pressure changes by +1.11 and −1.02 GPa, which is a bulk modulus of 53.4 GPa. Each 1% of volume changes a by 0.40% and c by 0.21%.", "The integral of the spin density's size, which is 0.38 μB per atom, changes by −2.32% when squeezed and by +2.32% when stretched, so d ln m/d ln V is 1.16."]}, "run_times": {"this_property": ["r²SCAN relaxation in a fixed cell, 5 runs (10 atoms, 360 k-points, spin-polarised, 1 step): 14 to 28 s each on 16 vCPUs (Intel Xeon), summing to 92 s."]}}